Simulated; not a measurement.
{"formula": "Zr4PdAu", "space_group": "P4/mmm", "property": "relaxed structure and formation energy", "method": {"name": "r²SCAN", "program": "dft", "known_error": "On alloys and other crystals with few anions or none in our tests, it missed measured formation enthalpies by 0.05 eV per atom and volumes by 1.5% on average. Its competing phases and elements may have used any of our builds. Put on one zero, their energies agreed within 0.13 meV per atom in nine of ten, but about one magnetic run in fifty ended in another state."}, "notes": ["A learned potential took the relaxation's first steps, and DFT finished it. No distortion of lower symmetry was looked for, except any that an order of spins or orbitals brings, so the crystal may be unstable against one.", "The values with spin–orbit coupling rest on a further run, with no atom moved. All the others leave it out.", "The hull is built from a list of measured and predicted phases of these elements, in the same method. Most of those were relaxed by a learned potential and then loosely by DFT, which in a few left the potential's cell as it was.", "In our tests the cohesive energies of 22 transition metals missed by 0.4 eV per atom on average, and a compound carries its elements' errors in proportion.", "The states at the Fermi level are averaged over about 0.1 eV.", "A label such as Zr1 counts that element's sites, in the structure's order.", "The formation energy is relative to ω-Zr (lower in r²SCAN than its usual form), fcc Pd (ferromagnetic in r²SCAN, unlike the real metal; the moments lower that metal by about 10 meV per Pd atom) and fcc Au.", "Our list of phases has no other structure of this formula, so none was compared."], "structure": {"cell": {"a": 3.312, "c": 11.261}, "sites": [["Zr", "2g", 0, 0, 0.3356], ["Zr", "2h", 0.5, 0.5, 0.1519], ["Pd", "1a", 0, 0, 0], ["Au", "1d", 0.5, 0.5, 0.5]], "relaxed_in": "r²SCAN", "before_relaxation": {"source": "a calculated one from the Open Quantum Materials Database", "space_group": "P4/mmm", "cell": {"a": 3.321, "c": 11.322}, "sites": [["Zr", "2g", 0, 0, 0.335], ["Zr", "2h", 0.5, 0.5, 0.1522], ["Pd", "1a", 0, 0, 0], ["Au", "1d", 0.5, 0.5, 0.5]]}}, "values": {"formation_energy_eV_per_atom": -0.472, "energy_above_hull_meV_per_atom": 4, "cohesive_energy_eV_per_atom": 5.52, "band_gap_eV": 0.0, "states_at_fermi_level_per_eV_per_atom": 0.55, "unenhanced_sommerfeld_coefficient_mJ_per_K2_per_mol_of_atoms": 1.3, "density_g_per_cm3": 8.98, "volume_Å3_per_atom": 20.59, "magnetic_order": "none", "formation_energy_with_spin_orbit_eV_per_atom": -0.481, "band_gap_with_spin_orbit_eV": 0.0, "states_at_fermi_level_with_spin_orbit_per_eV_per_atom": 0.57, "dimensions_of_bonding": 3, "is_polar": false, "nearest_neighbours_Å": {"Zr–Pd": 2.9, "Zr–Au": 2.99}, "neighbours": {"Zr1": "4 Au at 2.99 Å and 9 Zr (4 at 3.12, 4 at 3.31 and 1 at 3.70 Å)", "Zr2": "4 Pd at 2.90 Å and 9 Zr (4 at 3.12, 4 at 3.31 and 1 at 3.42 Å)", "Pd": "8 Zr at 2.90 Å and 4 Pd at 3.31 Å", "Au": "8 Zr at 2.99 Å and 4 Au at 3.31 Å [distorted cuboctahedron]"}, "lowest_mixture_of_other_formulas": [{"formula": "Zr3Au", "space_group": "Pm-3n", "share_of_atoms": 0.667, "formation_energy_eV_per_atom": -0.375, "structure_is_from": "the Materials Project"}, {"formula": "ZrPd", "space_group": "Cmcm", "share_of_atoms": 0.333, "formation_energy_eV_per_atom": -0.68, "structure_is_from": "the Materials Project"}], "energy_above_that_mixture_meV_per_atom": 4}, "notes_on_the_results": {"notes": ["The relaxed crystal is itself among the listed phases, one from OQMD.", "No lower state came from starting with parallel or opposed spins."]}, "run_times": {"relaxation_and_ground_state": ["The learned potential PET-MAD, first guess at the structure, which DFT may not use (6 atoms): 13 s on 4 vCPUs (AMD EPYC).", "r²SCAN single point, 11 runs: from 8 s (6 atoms, 256 k-points, light settings) to 23 s (12 atoms, 128 k-points, spin-polarised, light settings) on 4 vCPUs (AMD EPYC), summing to 2.6 min.", "r²SCAN relaxation (6 atoms, 324 k-points, 6 steps): 14 s on 4 vCPUs (AMD EPYC).", "r²SCAN single point with band energies (6 atoms, 392 k-points, bands at 164 k-points): 17 s on 4 vCPUs (AMD EPYC).", "r²SCAN single point with density of states (6 atoms, 144 k-points, 1,152-point k-mesh for the density of states): 13 s on 4 vCPUs (AMD EPYC).", "r²SCAN+SOC single point with density of states (6 atoms, 144 k-points, 1,152-point k-mesh for the density of states): 12 s on 16 vCPUs (AMD EPYC).", "Together these used 18 vCPU-minutes."]}}